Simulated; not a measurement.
{"formula": "Bi6WO12", "space_group": "R-3", "property": "point defect", "of": {"defect": "Cl on O's site", "site": ["O", "18f", 0.0423, 0.1704, 0.8835]}, "method": {"name": "HSE06 supercell at one k-point, with the atoms held where r²SCAN+rVV10 left them after a search in PBEsol, and corrected for its size", "program": "VASP 6.6.1, with our DFT code for the band gap and the permittivities, and pydefect 0.10.1 for the correction"}, "notes": ["Charges from +1 to −1 were calculated, in a supercell of 76 atoms whose images lie 10.4 Å apart. There, at one mean-value k-point, away from Γ, VASP relaxed eleven defect structures with PBEsol, and then, with r²SCAN+rVV10, the best at each charge that the defect held. A relaxation stops, often at its first step in the second functional, once it is predicted to gain under 4 meV more in the first or 8 meV in the second, and that gain is counted. One that runs out of steps may have up to 50 meV left. The size correction (after Kumagai and Oba) uses a static permittivity of 37 to 82 by axis. Of two sites it is on the one that is lowest at a charge of +1, by 0.31 eV in PBEsol. Its other charges were started only there, and on another site its levels may differ.", "Only the nearest neighbours are listed, so longer bonds may be left out.", "In such a compound of Bi and W, HSE06's gap may be too wide as well as too narrow, and the levels' depths err with it.", "The remaining notes are on the crystal's structure and ground state.", "Without spin–orbit coupling, a wide gap in r²SCAN+rVV10 of an oxide of Bi is typically within about 10% of the measured edge of absorption.", "With spin–orbit coupling a gap in r²SCAN+rVV10 is usually too narrow, so it needn't be nearer the real one than the gap without."], "caution": "Some of these results are doubtful; see the notes after them.", "structure": {"cell": {"a": 10.357, "c": 9.315}, "sites": [["Bi", "18f", 0.0474, 0.2407, 0.6582], ["W", "3a", 0, 0, 0], ["O", "18f", 0.0423, 0.1704, 0.8835], ["O", "18f", 0.0398, 0.2012, 0.3869]], "relaxed_in": "r²SCAN+rVV10", "starting_structure": "a calculated one from the Alexandria database"}, "values": {"host_band_gap_eV": 3.33, "stable_charges": [1, 0], "further_charges_may_be_stable": true, "transition_levels": [{"charges": "+1/0", "above_valence_band_eV": 2.89, "below_conduction_band_eV": 0.44}]}, "ground_state": {"method": "r²SCAN+rVV10", "program": "our DFT code", "energy_above_hull_meV_per_atom": 16, "magnetic_order": "none"}, "notes_on_the_results": {"notes": ["VASP then ran HSE06 on two of the defect's structures and on the perfect cell, with the atoms held. Those are the states that were stable in r²SCAN or might become so, and the hybrid hasn't tested any other charge. The valence-band top is the perfect cell's highest level, moved by r²SCAN's step from its k-point to the true top, and the gap of 3.3 eV is HSE06's by our DFT code. These values leave out spin–orbit coupling, which narrows the ground state's gap by 0.53 eV.", "As the Fermi level rises through the gap, the defect's charge goes from +1 to 0. (+1/0) lies 2.89 eV above the valence-band top and 0.44 eV below the conduction-band bottom. No negative state was found to be stable in the gap (but no starting structure put a second electron into the first one's distortion).", "Counting from the valence-band top, the study from r²SCAN+rVV10's energies, in the same gap, has (+1/0) at 2.90 eV. That study's energy at a charge of 0 isn't plain r²SCAN's, whose self-interaction tends to spread a carrier. The trapped electron's energy is taken from its orbital, as calculated in the same structure without that carrier.", "At a charge of +1, it has 1 W at 2.52 Å, 3 Bi at 2.64 to 3.01 Å and 5 O at 2.86 to 3.02 Å, where O had 1 W at 1.93 Å, 3 Bi at 2.21 to 2.88 Å and 5 O at 2.69 to 3.04 Å. At a charge of 0, with one unpaired electron and 76% of the atoms' spin on one W, it has 1 W at 2.46 Å, 2 Bi at 2.63 to 2.88 Å and 3 O at 2.88 to 2.93 Å, where O had 1 W at 1.93 Å, 2 Bi at 2.21 to 2.84 Å and 3 O at 2.69 to 2.76 Å.", "With self-interaction taken out, the study in r²SCAN traps an electron 0.43 eV from the conduction-band bottom, at a charge of 0. Methods can differ by half an eV or more on such a carrier, even on one structure.", "At a charge of −1 the extra electrons spread widely from each of the search's usual starting structures that settled in PBEsol, whose conduction band lies too low. So four distorted starting structures were relaxed again at a k-point where that band lies 0.13 eV higher. None gave a settled structure with those electrons localised in the gap. A DX centre isn't ruled out."], "on_the_method": {"known_error": "Twenty donors' levels were 0.13 eV from measured ones on average, but the eight deeper than 0.1 eV were 0.3 off and the worst 1.2."}}, "run_times": {"this_property": ["Our DFT code, r²SCAN single point, 2 runs (19 atoms): 6 s (54 k-points) and 16 s (162 k-points) on 4 vCPUs (Intel Xeon 6975P-C).", "Our DFT code, r²SCAN single point with band energies, 3 runs (19 atoms): from 12 s (54 k-points, bands at 40 k-points) to 15 s (54 k-points, bands at 47 k-points) on 4 vCPUs, summing to 39 s.", "Our DFT code, HSE06 single point with band energies (19 atoms, 54 k-points, bands at 3 k-points): 2.0 min on 16 vCPUs (AMD EPYC).", "Our DFT code, r²SCAN DFPT Γ-point phonons, permittivity and Born charges with their ground state (19 atoms, 4×4×4 k-mesh, further k-points of its own for the field's response): 67 s on 16 vCPUs (AMD EPYC).", "pydefect, finite-size charge corrections, 15 runs: 2 to 5 s each on 4 vCPUs (AMD EPYC), summing to 47 s.", "Its runs, timed or not, include those on the perfect crystal, and the semilocal search for the defect's structures."]}}